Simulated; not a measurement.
{"formula": "V5Sn", "space_group": "Cmmm", "property": "electric field gradients and quadrupole couplings", "method": {"name": "r²SCAN", "program": "dft", "known_error": "In our tests on 74 crystals, none a known magnet or with a U, 83 quadrupole couplings lay typically 10% from the measured ones, but small ones can be far off, and in four salts with nearly degenerate d orbitals Fe's Mössbauer splittings were mostly 1.6 to 3 times too large."}, "notes": ["The gradients are for atoms at rest. Vzz is the tensor's principal value of largest size. A coupling is the size of eQVzz/h, for the isotope's tabulated quadrupole moment Q (Stone, IAEA, INDC(NDS)-0833, 2021). A site's number counts its element's sites in the structure's order.", "Spin–orbit coupling is left out, which can move the gradients at and beside Sn. In our tests it moved some heavy elements' by next to nothing, and Bi's in Bi₂Se₃ by over half.", "The gradients are those of the magnetic state, whose order, uneven filling of the orbitals or slight distortion can give a site a gradient or an asymmetry that the structure's symmetry forbids. Where it makes a site's atoms differ, the largest is given. An NQR line leaves out the hyperfine field of that order, which would split it."], "caution": "Some of these results are doubtful; see the notes after them.", "values": {"sites": {"V1": {"Vzz_1e21_V_per_m2": 3.5, "asymmetry": 0.87, "Vzz_axis": "along a", "isotope": "51V", "quadrupole_coupling_size_MHz": 4.41, "highest_NQR_line_MHz": 0.867}, "V2": {"Vzz_1e21_V_per_m2": -3.92, "asymmetry": 0.1, "Vzz_axis": "along a", "isotope": "51V", "quadrupole_coupling_size_MHz": 4.92, "highest_NQR_line_MHz": 1.05}, "V3": {"Vzz_1e21_V_per_m2": -2.53, "asymmetry": 0.52, "Vzz_axis": "along c", "isotope": "51V", "quadrupole_coupling_size_MHz": 3.18, "highest_NQR_line_MHz": 0.662}, "Sn": {"Vzz_1e21_V_per_m2": 9.55, "asymmetry": 0.79}}}, "structure": {"cell": {"a": 4.355, "b": 12.629, "c": 3.191}, "sites": [["V", "2a", 0, 0, 0], ["V", "4i", 0, 0.319, 0], ["V", "4j", 0, 0.163, 0.5], ["Sn", "2c", 0.5, 0, 0.5]], "relaxed_in": "r²SCAN", "starting_structure": "a calculated one from the Alexandria database"}, "ground_state": {"method": "r²SCAN", "program": "dft", "energy_above_hull_meV_per_atom": 37, "magnetic_order": "antiferromagnetic"}, "notes_on_the_results": {"notes": ["By Löwdin's projections, V1's d orbitals hold 4.10 electrons, and dxy + dx²−y² − (dxz + dyz)/2 − dz² is +0.20, with z along the axis of Vzz; V2's d orbitals hold 3.96 electrons, and dxy + dx²−y² − (dxz + dyz)/2 − dz² is −0.06, with z along the axis of Vzz; V3's d orbitals hold 4.02 electrons, and dxy + dx²−y² − (dxz + dyz)/2 − dz² is −0.06, with z along the axis of Vzz. These counts move charge from anions to cations, so they compare only between sites with like neighbours, and to about 0.03 electron. A positive imbalance makes Vzz more positive, but uneven p orbitals, which aren't counted, often outweigh it.", "At Sn, a coarser mesh of k-points may change the gradient by up to a quarter, or by 0.04 × 10²¹ V/m² where it is small.", "Where the asymmetry is near 1, Vzz's sign and axis say little.", "The remaining notes are on the crystal's structure and ground state.", "DFT often gives a metal weak moments that the real one lacks, so this one's may not be real."]}, "run_times": {"this_property": ["r²SCAN single point with electric field gradients, 2 runs (12 atoms, spin-polarised): 29 s (480 k-points) and 40 s (1,080 k-points) on 16 vCPUs (AMD EPYC).", "r²SCAN single point (12 atoms, 480 k-points, spin-polarised): 35 s on 16 vCPUs (AMD EPYC).", "Together these used 28 vCPU-minutes."]}}